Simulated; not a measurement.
{"series": "A free film of polar orthorhombic (Pca2₁) Hf0.5Zr0.5O2 with (010) faces, 6 layers of cations thick, at its crystal's own lattice, bare", "what_changes": "the cell, in which a larger one allows more reconstructions", "about": "These values are gathered from the members' own records, and the series may have further members that aren't given here. A pair of members is compared in the methods that have both. The methods disagree on it if two put it in opposite orders, each by more than any stated margin, and it's otherwise too close to tell if one is within that margin. Signs are counted likewise. A percentage is null where the mean size is within the margin. Agreement between methods doesn't show that they're right.", "quantities": [{"quantity": "the mean surface energy of its two faces, in J/m²", "methods_and_checks": ["Single points, in VASP unless another code is named, on r²SCAN+rVV10 structures that the learned potential PET-MAD searched, at 0 K with static nuclei. One-shot HSE06 is HSE06's energy and levels on r²SCAN+rVV10's orbitals, without self-consistency. r²SCAN+rVV10's bare surface energies, as means over Wulff shapes, against 17 measured on oxides, nearly all by calorimetry on powders: 28% off on average (our mark is 25%), and 7 are too large in size; the changes between them are 79% off (mark 50%), and 37 of 49 go the right way. This missed our marks. The measurements disagree too: monoclinic ZrO2 has 3.45 J/m² by its heat of solution (Radha et al., 2009), and 1.93 by that of adsorbing water (Drazin and Castro, 2015). r²SCAN+rVV10's shifts of the outer atoms, against 18 from diffraction on TiO2, Al2O3, MgO and ZnO: 64% off on average (our mark is 40%), and 12 are too large in size; 16 of 18 have the right sign. This missed our marks. A search with twice the effort, from another seed, found a lower form, by over 0.02 J/m², in 0 of 40 bare films that keep their phase. The largest gain was 0.00 J/m², or 0% of their mean surface energy. The records give the forms so found, but a film with no such start may have missed as much."], "members": [{"member": "1×1", "note": "A film that we count as having left this phase is 0.40 J/m² lower in r²SCAN+rVV10. Any faces with which it leaves its phase are passed over, so its faces needn't be those that it has at other thicknesses.", "r²SCAN+rVV10": 2.201, "r²SCAN": 1.961, "PBEsol": 1.805, "LDA": 2.024, "one-shot HSE06": 1.833, "HSE06": 1.829}, {"member": "1×2", "note": "A film that we count as having left this phase is 0.18 J/m² lower in r²SCAN+rVV10. Any faces with which it leaves its phase are passed over, so its faces needn't be those that it has at other thicknesses. It lies on another cut of the crystal than the one that breaks the fewest bonds, on which it ended higher or left its phase. Like films may lie on either cut, and a difference between them can be mainly due to that. Though it passes our marks, it may lie between the polar and antipolar phases, so its energy and stress aren't counted as its faces' own. It isn't the lowest form, as in the face's smallest cell a film that we count as having left this phase lies 0.26 J/m² lower in r²SCAN+rVV10."}, {"member": "2×1", "note": "A film that we count as having left this phase is 0.18 J/m² lower in r²SCAN+rVV10. Any faces with which it leaves its phase are passed over, so its faces needn't be those that it has at other thicknesses. It isn't the lowest form, as in the face's smallest cell a film that we count as having left this phase lies 0.23 J/m² lower in r²SCAN+rVV10.", "r²SCAN+rVV10": 2.036, "r²SCAN": 1.765, "PBEsol": 1.64, "LDA": 1.907, "one-shot HSE06": 1.602, "HSE06": 1.598}], "agreement": {"margin": 0.02, "all methods": {"on_each_member's_sign": {"agree": 2, "disagree": 0}, "on_each_pair's_order": {"agree": 1, "disagree": 0}}, "r²SCAN against r²SCAN+rVV10": {"on_each_member's_sign": {"agree": 2, "disagree": 0}, "on_each_pair's_order": {"agree": 1, "disagree": 0}, "mean_difference": -0.256, "mean_absolute_difference_as_percent_of_the_mean_size": 12.1, "mean_absolute_difference_in_changes_between_members_as_percent_of_their_mean_size": 18.8}, "PBEsol against r²SCAN+rVV10": {"on_each_member's_sign": {"agree": 2, "disagree": 0}, "on_each_pair's_order": {"agree": 1, "disagree": 0}, "mean_difference": -0.396, "mean_absolute_difference_as_percent_of_the_mean_size": 18.7, "mean_absolute_difference_in_changes_between_members_as_percent_of_their_mean_size": 0.0}, "LDA against r²SCAN+rVV10": {"on_each_member's_sign": {"agree": 2, "disagree": 0}, "on_each_pair's_order": {"agree": 1, "disagree": 0}, "mean_difference": -0.153, "mean_absolute_difference_as_percent_of_the_mean_size": 7.2, "mean_absolute_difference_in_changes_between_members_as_percent_of_their_mean_size": 29.1}, "one-shot HSE06 against r²SCAN+rVV10": {"on_each_member's_sign": {"agree": 2, "disagree": 0}, "on_each_pair's_order": {"agree": 1, "disagree": 0}, "mean_difference": -0.401, "mean_absolute_difference_as_percent_of_the_mean_size": 18.9, "mean_absolute_difference_in_changes_between_members_as_percent_of_their_mean_size": 40.0}, "HSE06 against r²SCAN+rVV10": {"on_each_member's_sign": {"agree": 2, "disagree": 0}, "on_each_pair's_order": {"agree": 1, "disagree": 0}, "mean_difference": -0.405, "mean_absolute_difference_as_percent_of_the_mean_size": 19.1, "mean_absolute_difference_in_changes_between_members_as_percent_of_their_mean_size": 40.0}}}, {"quantity": "the film's energy over the compound's usual crystal, in meV per cation", "methods_and_checks": ["Single points, in VASP unless another code is named, on r²SCAN+rVV10 structures that the learned potential PET-MAD searched, at 0 K with static nuclei. One-shot HSE06 is HSE06's energy and levels on r²SCAN+rVV10's orbitals, without self-consistency. r²SCAN+rVV10's bare surface energies, as means over Wulff shapes, against 17 measured on oxides, nearly all by calorimetry on powders: 28% off on average (our mark is 25%), and 7 are too large in size; the changes between them are 79% off (mark 50%), and 37 of 49 go the right way. This missed our marks. The measurements disagree too: monoclinic ZrO2 has 3.45 J/m² by its heat of solution (Radha et al., 2009), and 1.93 by that of adsorbing water (Drazin and Castro, 2015). r²SCAN+rVV10's shifts of the outer atoms, against 18 from diffraction on TiO2, Al2O3, MgO and ZnO: 64% off on average (our mark is 40%), and 12 are too large in size; 16 of 18 have the right sign. This missed our marks. A search with twice the effort, from another seed, found a lower form, by over 0.02 J/m², in 0 of 40 bare films that keep their phase. The largest gain was 0.00 J/m², or 0% of their mean surface energy. The records give the forms so found, but a film with no such start may have missed as much."], "members": [{"member": "1×1", "note": "A film that we count as having left this phase is 0.40 J/m² lower in r²SCAN+rVV10. Any faces with which it leaves its phase are passed over, so its faces needn't be those that it has at other thicknesses.", "r²SCAN+rVV10": 647.0, "r²SCAN": 596.6, "PBEsol": 553.9, "LDA": 602.7, "one-shot HSE06": 572.6, "HSE06": 571.8}, {"member": "1×2", "note": "A film that we count as having left this phase is 0.18 J/m² lower in r²SCAN+rVV10. Any faces with which it leaves its phase are passed over, so its faces needn't be those that it has at other thicknesses. It lies on another cut of the crystal than the one that breaks the fewest bonds, on which it ended higher or left its phase. Like films may lie on either cut, and a difference between them can be mainly due to that. Though it passes our marks, it may lie between the polar and antipolar phases, so its energy and stress aren't counted as its faces' own. It isn't the lowest form, as in the face's smallest cell a film that we count as having left this phase lies 0.26 J/m² lower in r²SCAN+rVV10.", "r²SCAN+rVV10": 609.1, "r²SCAN": 547.4, "PBEsol": 517.7, "LDA": 585.9, "one-shot HSE06": 512.3, "HSE06": 511.8}, {"member": "2×1", "note": "A film that we count as having left this phase is 0.18 J/m² lower in r²SCAN+rVV10. Any faces with which it leaves its phase are passed over, so its faces needn't be those that it has at other thicknesses. It isn't the lowest form, as in the face's smallest cell a film that we count as having left this phase lies 0.23 J/m² lower in r²SCAN+rVV10.", "r²SCAN+rVV10": 601.1, "r²SCAN": 542.3, "PBEsol": 508.4, "LDA": 570.2, "one-shot HSE06": 508.9, "HSE06": 508.1}], "agreement": {"margin": 3.0, "all methods": {"on_each_member's_sign": {"agree": 3, "disagree": 0}, "on_each_pair's_order": {"agree": 3, "disagree": 0}}, "r²SCAN against r²SCAN+rVV10": {"on_each_member's_sign": {"agree": 3, "disagree": 0}, "on_each_pair's_order": {"agree": 3, "disagree": 0}, "mean_difference": -57.0, "mean_absolute_difference_as_percent_of_the_mean_size": 9.2, "mean_absolute_difference_in_changes_between_members_as_percent_of_their_mean_size": 24.6}, "PBEsol against r²SCAN+rVV10": {"on_each_member's_sign": {"agree": 3, "disagree": 0}, "on_each_pair's_order": {"agree": 3, "disagree": 0}, "mean_difference": -92.4, "mean_absolute_difference_as_percent_of_the_mean_size": 14.9, "mean_absolute_difference_in_changes_between_members_as_percent_of_their_mean_size": 3.7}, "LDA against r²SCAN+rVV10": {"on_each_member's_sign": {"agree": 3, "disagree": 0}, "on_each_pair's_order": {"agree": 3, "disagree": 0}, "mean_difference": -32.8, "mean_absolute_difference_as_percent_of_the_mean_size": 5.3, "mean_absolute_difference_in_changes_between_members_as_percent_of_their_mean_size": 46.0}, "one-shot HSE06 against r²SCAN+rVV10": {"on_each_member's_sign": {"agree": 3, "disagree": 0}, "on_each_pair's_order": {"agree": 3, "disagree": 0}, "mean_difference": -87.8, "mean_absolute_difference_as_percent_of_the_mean_size": 14.2, "mean_absolute_difference_in_changes_between_members_as_percent_of_their_mean_size": 48.8}, "HSE06 against r²SCAN+rVV10": {"on_each_member's_sign": {"agree": 3, "disagree": 0}, "on_each_pair's_order": {"agree": 3, "disagree": 0}, "mean_difference": -88.5, "mean_absolute_difference_as_percent_of_the_mean_size": 14.3, "mean_absolute_difference_in_changes_between_members_as_percent_of_their_mean_size": 48.1}}}, {"quantity": "the film's gap, in eV", "methods_and_checks": ["Single points, in VASP unless another code is named, on r²SCAN+rVV10 structures that the learned potential PET-MAD searched, at 0 K with static nuclei. One-shot HSE06 is HSE06's energy and levels on r²SCAN+rVV10's orbitals, without self-consistency. The crystals' ionisation energies in HSE06, one-shot or self-consistent, against 9 from photoemission on oxides and GaN: 7% off on average (our mark is 10%), and 3 are too large in size; the changes between them are 71% off (mark 50%), and 24 of 27 go the right way. This missed our marks. A search with twice the effort, from another seed, found a lower form, by over 0.02 J/m², in 0 of 40 bare films that keep their phase. The largest gain was 0.00 J/m², or 0% of their mean surface energy. The records give the forms so found, but a film with no such start may have missed as much. One-shot gaps are wider than self-consistent ones by 10% in TiO2, 32% in CeO2, and within 5% of them in our other compounds that had both."], "members": [{"member": "1×1", "note": "A film that we count as having left this phase is 0.40 J/m² lower in r²SCAN+rVV10. Any faces with which it leaves its phase are passed over, so its faces needn't be those that it has at other thicknesses.", "r²SCAN+rVV10": 4.19, "one-shot HSE06": 5.36, "HSE06": 5.25}, {"member": "1×2", "note": "A film that we count as having left this phase is 0.18 J/m² lower in r²SCAN+rVV10. Any faces with which it leaves its phase are passed over, so its faces needn't be those that it has at other thicknesses. It lies on another cut of the crystal than the one that breaks the fewest bonds, on which it ended higher or left its phase. Like films may lie on either cut, and a difference between them can be mainly due to that. Though it passes our marks, it may lie between the polar and antipolar phases, so its energy and stress aren't counted as its faces' own. It isn't the lowest form, as in the face's smallest cell a film that we count as having left this phase lies 0.26 J/m² lower in r²SCAN+rVV10.", "r²SCAN+rVV10": 4.29, "one-shot HSE06": 5.57, "HSE06": 5.44}, {"member": "2×1", "note": "A film that we count as having left this phase is 0.18 J/m² lower in r²SCAN+rVV10. Any faces with which it leaves its phase are passed over, so its faces needn't be those that it has at other thicknesses. It isn't the lowest form, as in the face's smallest cell a film that we count as having left this phase lies 0.23 J/m² lower in r²SCAN+rVV10.", "r²SCAN+rVV10": 4.18, "one-shot HSE06": 5.4, "HSE06": 5.28}], "agreement": {"margin": 0.05, "all methods": {"on_each_member's_sign": {"agree": 3, "disagree": 0}, "on_each_pair's_order": {"agree": 2, "disagree": 0, "too_close_to_tell": 1}}, "one-shot HSE06 against r²SCAN+rVV10": {"on_each_member's_sign": {"agree": 3, "disagree": 0}, "on_each_pair's_order": {"agree": 2, "disagree": 0, "too_close_to_tell": 1}, "mean_difference": 1.22, "mean_absolute_difference_as_percent_of_the_mean_size": 29.0, "mean_absolute_difference_in_changes_between_members_as_percent_of_their_mean_size": 100.0}, "HSE06 against r²SCAN+rVV10": {"on_each_member's_sign": {"agree": 3, "disagree": 0}, "on_each_pair's_order": {"agree": 2, "disagree": 0, "too_close_to_tell": 1}, "mean_difference": 1.1, "mean_absolute_difference_as_percent_of_the_mean_size": 26.1, "mean_absolute_difference_in_changes_between_members_as_percent_of_their_mean_size": 81.8}}}, {"quantity": "the crystal's ionisation energy through the film's faces, as their mean, in eV", "methods_and_checks": ["Single points, in VASP unless another code is named, on r²SCAN+rVV10 structures that the learned potential PET-MAD searched, at 0 K with static nuclei. One-shot HSE06 is HSE06's energy and levels on r²SCAN+rVV10's orbitals, without self-consistency. The crystals' ionisation energies in HSE06, one-shot or self-consistent, against 9 from photoemission on oxides and GaN: 7% off on average (our mark is 10%), and 3 are too large in size; the changes between them are 71% off (mark 50%), and 24 of 27 go the right way. This missed our marks. A search with twice the effort, from another seed, found a lower form, by over 0.02 J/m², in 0 of 40 bare films that keep their phase. The largest gain was 0.00 J/m², or 0% of their mean surface energy. The records give the forms so found, but a film with no such start may have missed as much. One-shot gaps are wider than self-consistent ones by 10% in TiO2, 32% in CeO2, and within 5% of them in our other compounds that had both."], "members": [{"member": "1×1", "note": "A film that we count as having left this phase is 0.40 J/m² lower in r²SCAN+rVV10. Any faces with which it leaves its phase are passed over, so its faces needn't be those that it has at other thicknesses.", "r²SCAN+rVV10": 7.72, "one-shot HSE06": 8.48, "HSE06": 8.47}, {"member": "1×2", "note": "A film that we count as having left this phase is 0.18 J/m² lower in r²SCAN+rVV10. Any faces with which it leaves its phase are passed over, so its faces needn't be those that it has at other thicknesses. It lies on another cut of the crystal than the one that breaks the fewest bonds, on which it ended higher or left its phase. Like films may lie on either cut, and a difference between them can be mainly due to that. Though it passes our marks, it may lie between the polar and antipolar phases, so its energy and stress aren't counted as its faces' own. It isn't the lowest form, as in the face's smallest cell a film that we count as having left this phase lies 0.26 J/m² lower in r²SCAN+rVV10."}, {"member": "2×1", "note": "A film that we count as having left this phase is 0.18 J/m² lower in r²SCAN+rVV10. Any faces with which it leaves its phase are passed over, so its faces needn't be those that it has at other thicknesses. It isn't the lowest form, as in the face's smallest cell a film that we count as having left this phase lies 0.23 J/m² lower in r²SCAN+rVV10.", "r²SCAN+rVV10": 8.39, "one-shot HSE06": 9.14, "HSE06": 9.18}], "agreement": {"margin": 0.05, "all methods": {"on_each_member's_sign": {"agree": 2, "disagree": 0}, "on_each_pair's_order": {"agree": 1, "disagree": 0}}, "one-shot HSE06 against r²SCAN+rVV10": {"on_each_member's_sign": {"agree": 2, "disagree": 0}, "on_each_pair's_order": {"agree": 1, "disagree": 0}, "mean_difference": 0.755, "mean_absolute_difference_as_percent_of_the_mean_size": 9.4, "mean_absolute_difference_in_changes_between_members_as_percent_of_their_mean_size": 1.5}, "HSE06 against r²SCAN+rVV10": {"on_each_member's_sign": {"agree": 2, "disagree": 0}, "on_each_pair's_order": {"agree": 1, "disagree": 0}, "mean_difference": 0.77, "mean_absolute_difference_as_percent_of_the_mean_size": 9.6, "mean_absolute_difference_in_changes_between_members_as_percent_of_their_mean_size": 6.0}}}, {"quantity": "the mean surface stress, in N/m", "methods_and_checks": ["Single points, in VASP unless another code is named, on r²SCAN+rVV10 structures that the learned potential PET-MAD searched, at 0 K with static nuclei. One-shot HSE06 is HSE06's energy and levels on r²SCAN+rVV10's orbitals, without self-consistency. It hasn't been checked against measurements. A search with twice the effort, from another seed, found a lower form, by over 0.02 J/m², in 0 of 40 bare films that keep their phase. The largest gain was 0.00 J/m², or 0% of their mean surface energy. The records give the forms so found, but a film with no such start may have missed as much."], "members": [{"member": "1×1", "note": "A film that we count as having left this phase is 0.40 J/m² lower in r²SCAN+rVV10. Any faces with which it leaves its phase are passed over, so its faces needn't be those that it has at other thicknesses.", "r²SCAN+rVV10": -0.54}, {"member": "1×2", "note": "A film that we count as having left this phase is 0.18 J/m² lower in r²SCAN+rVV10. Any faces with which it leaves its phase are passed over, so its faces needn't be those that it has at other thicknesses. It lies on another cut of the crystal than the one that breaks the fewest bonds, on which it ended higher or left its phase. Like films may lie on either cut, and a difference between them can be mainly due to that. Though it passes our marks, it may lie between the polar and antipolar phases, so its energy and stress aren't counted as its faces' own. It isn't the lowest form, as in the face's smallest cell a film that we count as having left this phase lies 0.26 J/m² lower in r²SCAN+rVV10."}, {"member": "2×1", "note": "A film that we count as having left this phase is 0.18 J/m² lower in r²SCAN+rVV10. Any faces with which it leaves its phase are passed over, so its faces needn't be those that it has at other thicknesses. It isn't the lowest form, as in the face's smallest cell a film that we count as having left this phase lies 0.23 J/m² lower in r²SCAN+rVV10.", "r²SCAN+rVV10": -0.39}]}, {"quantity": "the polar shift in the film's middle, as a percentage of the crystal's", "methods_and_checks": ["Single points, in VASP unless another code is named, on r²SCAN+rVV10 structures that the learned potential PET-MAD searched, at 0 K with static nuclei. One-shot HSE06 is HSE06's energy and levels on r²SCAN+rVV10's orbitals, without self-consistency. It hasn't been checked against measurements. A search with twice the effort, from another seed, found a lower form, by over 0.02 J/m², in 0 of 40 bare films that keep their phase. The largest gain was 0.00 J/m², or 0% of their mean surface energy. The records give the forms so found, but a film with no such start may have missed as much."], "members": [{"member": "1×1", "note": "A film that we count as having left this phase is 0.40 J/m² lower in r²SCAN+rVV10. Any faces with which it leaves its phase are passed over, so its faces needn't be those that it has at other thicknesses.", "r²SCAN+rVV10": 104.0}, {"member": "2×1", "note": "A film that we count as having left this phase is 0.18 J/m² lower in r²SCAN+rVV10. Any faces with which it leaves its phase are passed over, so its faces needn't be those that it has at other thicknesses. It isn't the lowest form, as in the face's smallest cell a film that we count as having left this phase lies 0.23 J/m² lower in r²SCAN+rVV10.", "r²SCAN+rVV10": 94.0}]}]}